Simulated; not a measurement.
{"film": "amorphous InGaZnO₄", "gas": "HCl", "bond": "Zn–O", "reaction": "Zn–O + HCl → Zn–Cl + H–O", "method": "Plane-wave PAW DFT in VASP 6.6.1, at Γ, in fixed periodic cells with one molecule and no spin. The learned potential PET-MAD, with D3(BJ), proposed paths from each bond's roomiest sides, chose the bonds that DFT repeats, and chose the optimiser's steps. r²SCAN+rVV10 converged every minimum and saddle on its own forces at 400 eV, and relaxed down both sides of each saddle. Vibrations, and the energies that an outcome or a doubt quotes, are also at those settings. The other energies are single points at those structures, at 600 eV and with harder PAW datasets for most non-metals, in r²SCAN+rVV10, r²SCAN, rev-vdW-DF2 and PBE0-D3(BJ), of which the last three may prefer other structures. The top and the products were also tried as a triplet and with opposed spins, in r²SCAN+rVV10.", "cells": "The film is modelled by 6 periodic cells, with no surface, which were chosen from 8 for a low energy and a wide gap. First the learned potential PET-MAD-S 1.6 quenched them from the melt at a median of about 60 K/ps, with springs to keep hot anions from pairing. r²SCAN, in an earlier build of our DFT code, then aged each by keeping whichever of over 100 local disturbances lowered it, and r²SCAN+rVV10 relaxed it to zero stress. This record uses 3 of them, with their atoms relaxed again in VASP.", "atoms_in_a_cell": {"Ga": 15, "In": 15, "O": 60, "Zn": 15}, "check_against_measurements": "These reactions missed our check against the literature, which is thin, and covers only H₂O and H₂ at Si–O, Ge–O, Si–Si and Si–N. With zero-point energies, r²SCAN+rVV10's lowest energies of reaction were 0.5 to 1.6 eV under four measured enthalpies, in silica, a sodium silicate and amorphous silicon, with one sign right. That mean error of 1.1 eV, or 530% of their size, misses both our first mark of 35% and the looser 0.3 eV that replaced it. Looking afterwards, we found each measured value between our lowest and typical ones, so these quickly made cells' most strained bonds are probably weaker than those that such measurements see. Only two of three measured orders were right, as H₂ came out harder to free from silicon than from its nitride. Two barriers met their mark of 25% on average, which says little: H₂'s release from silicon was 36% too high, and SiO₂'s typical barrier for H₂O matched a value that a model only extrapolates from the growth of cracks.", "known_errors": "In 14 such reactions of small molecules, all four functionals put the top too low against CCSD(T), by 0.16 to 0.23 eV on average (12 to 18%). So their agreement doesn't bound the error, and a rate may be 10³ to 10⁴ times too high at 25 °C, though tunnelling would raise the true one. Their energies of reaction were 0.03 to 0.05 eV off (4 to 8%). At 26 bonds in films, none of them a sulphide or selenide, our second DFT code agreed in r²SCAN+rVV10 to about 0.01 eV (1 to 2%). So did a 2×2×2 mesh, but for In₂O₃ and silicon's Si–Si, where it was 0.05 to 0.08 eV higher (3 to 13%). The search can miss the molecule's lowest pose near a bond, which leaves a barrier too low. The rest is by the learned potential. In a cell twice as wide, tops moved by 0.05 eV on average (3%) and products by 0.08 eV (13%), mostly down. The choice of random bonds leaves a typical value unsure by about 0.2 eV (11% of a top, and 27% of an energy of reaction), and a lowest value depends on these cells' few most strained bonds. The search is less sure in a film with a metal. In three of six such cases, twice the effort found a top or products 0.3 to 0.4 eV lower (about half the lowest values' mean size). It moved medians by up to 0.4 eV (45% of their mean size) for H₂O, and by up to 1.9 eV (160%) for HBr in Al₂O₃, so a large molecule's typical values in a dense film mean little.", "definitions": "The molecule H–Y splits across one of the film's bonds M–X, to give M–Y and X–H. Here M is Zn, X is O, and Y is the molecule's Cl. At a metal, Y usually ends among several cations, of which M is only one and needn't be the nearest, so a film's different bonds can give much the same products. Energies over the free gas include the strain of making room in a cell of fixed volume, which a surface would spare, and which can outweigh the bonds' own energies in a dense film or for a large molecule. The molecule reacts alone, inside the film. A second molecule, a surface, a charge or a radical can lower the barrier greatly. Other reactions, as where H goes to an atom that isn't bonded to M, weren't searched, and may be easier or end lower. These products too may lie lower once they have moved further apart. The top is the path's highest saddle, and the barrier counts from the lowest minimum found before it, which is usually the intact molecule near the bond or bound to M. Its way through the film to that minimum isn't included, and may be the slower step. The potential also proposed other forms of the molecule and of the products near the path's two ends, and the ways between those and the path weren't followed. The energy of reaction is that of the products' lowest form found. Where the film relaxed lower once the gas was taken away, energies count from that. Rates are for one bond, by harmonic transition-state theory, with no tunnelling or back reaction. Only the molecule, M, X and X's own H vibrate, none more softly than 60 cm⁻¹. A prefactor goes with the barrier as given, and so holds the zero-point term. The rate at 1 bar is the rate once there times the chance that a molecule is there, in equilibrium with an ideal gas, and free energies have each gas at 1 bar. The film needn't last at these temperatures.", "search": "The cells have 167 such bonds. The potential searched 24 at random, and 24 more whose tops or products were their cell's lowest in a quicker look at the rest. At the random ones it found the molecule falling apart once it was put there at 13, products that didn't last at 7 and the molecule splitting at another bond first at 4. Those counts aren't DFT's.", "summary_eV": {"the lowest top over the free gas": {"note": "Of the 6 bonds studied, the molecule falls apart from a start with the bond already open at 2 and falls apart with no barrier once it's put there at 4. The lowest start from which it falls apart lies about 0.6 eV over the free gas, in r²SCAN+rVV10. By the potential, the molecule splits at another bond first at 4 of 24 random bonds, so it may have easier ways to react."}, "the barrier at the bond with the lowest top": {"note": "Of the 6 bonds studied, the molecule falls apart from a start with the bond already open at 2 and falls apart with no barrier once it's put there at 4. By the potential, the molecule splits at another bond first at 4 of 24 random bonds, so it may have easier ways to react."}, "the lowest energy of reaction": {"r²SCAN+rVV10": -1.14, "r²SCAN": -0.73, "rev-vdW-DF2": -0.83, "PBE0-D3(BJ)": -1.13, "note": "M and X stay bonded."}, "a typical top over the free gas": {"note": "Of the 3 typical bonds studied, the molecule falls apart from a start with the bond already open at 1 and falls apart with no barrier once it's put there at 2."}, "a typical barrier": {"note": "None is given at a metal, where it would mostly measure dragging a bound molecule from another cation to a crowded bond."}, "a typical energy of reaction": {"r²SCAN+rVV10": 0.64, "r²SCAN": 1.04, "rev-vdW-DF2": 0.96, "PBE0-D3(BJ)": 0.64, "note": "It's over 3 bonds. The potential found a path of this reaction's own at only 13 of 24 random bonds. M and X stay bonded at 2 of them. A doubt at one of them: With the gas taken from the path's start, the film relaxes to a form 0.30 eV over its first, so energies over the bare film may be too high by as much. A doubt at one of them: With the gas taken from the path's start, the film relaxes to a form 0.35 eV over its first, so energies over the bare film may be too high by as much."}}, "methods_agree_on": {"the sign of the lowest energy of reaction": true, "the sign of a typical energy of reaction": true, "the order of their energies of reaction": true}, "bonds": [{"cell": 1, "atoms_M_and_X": [103, 73], "chosen_for": "being typical", "outcome": "With the bond already open, the molecule falls apart. It was let go from a structure that the potential had relaxed with the molecule held together, which is no minimum, and which r²SCAN+rVV10 at 400 eV puts about 3.2 eV over the free gas. The products' lowest form is 1.24 eV under the path's own end.", "over_the_free_gas_and_the_bare_film_eV": {"products": {"r²SCAN+rVV10": 0.13, "r²SCAN": 0.54, "rev-vdW-DF2": 0.48, "PBE0-D3(BJ)": 0.23}}, "r²SCAN+rVV10": {"zero-point_energies_to_add_eV": {"products": 0.18}, "bare_film": {"M's_neighbours_Å": "O 1.93, O 1.96, O 2.01, O 2.07", "X's_neighbours_Å": "Zn 2.01, In 2.14, Zn 2.16, In 2.19", "angles_at_X_from_M_degrees": [107, 118, 127], "distances_Å": {"M–X": 2.01}, "Bader_charges": {"M": 1.27, "X": -1.28}, "gap_at_Γ_eV": {"r²SCAN+rVV10": 1.49, "PBE0-D3(BJ)": 3.42}}, "products": {"distances_Å": {"M–X": 3.71, "M–Y": 2.41, "Y–H": 3.05, "X–H": 0.98}, "Bader_charges": {"M": 1.24, "X": -1.29, "Y": -0.68, "H": 0.64}, "Y's_neighbours_Å": "Zn 2.41, In 2.59, Zn 2.74, In 2.84", "other_bonds_changed": {"made": {"Ga–O": 3, "Ga–O(X)": 1, "In–Cl(Y)": 2, "In–O": 1, "In–O(X)": 1}, "parted": {"Ga–O": 1, "In–O(X)": 2, "In–O": 1}}, "gap_at_Γ_eV": {"r²SCAN+rVV10": 1.45, "PBE0-D3(BJ)": 3.37}}, "atoms_about_M_in_the_products_Å": "Zn(M) 0.00 0.00 0.00; O 1.61 0.52 0.69; O -1.01 -1.42 -0.59; O -1.06 1.37 -1.15; Cl(Y) -1.69 0.65 1.59; In -2.51 -0.18 -1.56; O 1.55 -2.52 0.35; H(H) -2.60 -1.83 0.07; O(X) -3.45 -1.37 -0.10; In -1.56 -1.17 3.42; Zn -4.27 -0.27 1.46; In -1.19 2.49 3.70; O -4.27 0.95 -1.66; O -3.63 -1.62 2.84; O -1.96 0.67 4.47; O -4.46 1.59 1.81; Zn -3.96 -3.36 1.98; O -4.33 -3.80 0.10; O -5.77 -0.74 0.23; Ga -5.30 -2.42 -0.58; O -5.40 -1.69 -2.33", "rates": {"25 °C": {"free_energy_of_reaction_eV": 0.75}, "400 °C": {"free_energy_of_reaction_eV": 1.35}, "900 °C": {"free_energy_of_reaction_eV": 2.14}}}, "doubts": ["Some of these results are doubtful; see the notes after them."], "notes_on_the_results": {"doubts": ["With the gas taken from the path's start, the film relaxes to a form 0.30 eV over its first, so energies over the bare film may be too high by as much."]}}, {"cell": 2, "atoms_M_and_X": [95, 36], "chosen_for": "being typical", "outcome": "Once put beside the bond, the molecule falls apart with no barrier. It was let go from a structure that the potential had relaxed with the molecule held together, which is no minimum, and which r²SCAN+rVV10 at 400 eV puts about 2.7 eV over the free gas. M and X stay bonded in the products.", "over_the_free_gas_and_the_bare_film_eV": {"products": {"r²SCAN+rVV10": 0.65, "r²SCAN": 1.05, "rev-vdW-DF2": 1.03, "PBE0-D3(BJ)": 0.62}}, "r²SCAN+rVV10": {"zero-point_energies_to_add_eV": {"products": 0.17}, "bare_film": {"M's_neighbours_Å": "O 1.92, O 1.96, O 1.98, O 2.01", "X's_neighbours_Å": "Zn 1.98, Zn 2.03, Zn 2.08, In 2.09", "angles_at_X_from_M_degrees": [86, 109, 114], "distances_Å": {"M–X": 1.98}, "Bader_charges": {"M": 1.28, "X": -1.26}, "gap_at_Γ_eV": {"r²SCAN+rVV10": 1.32, "PBE0-D3(BJ)": 3.24}}, "products": {"distances_Å": {"M–X": 2.14, "M–Y": 2.32, "Y–H": 2.49, "X–H": 1.0}, "Bader_charges": {"M": 1.3, "X": -1.3, "Y": -0.65, "H": 0.64}, "Y's_neighbours_Å": "Zn 2.32, Zn 2.32", "other_bonds_changed": {"made": {"In–O": 4, "O–Zn": 2, "Zn–Cl(Y)": 1}, "parted": {"In–O": 2, "O(X)–Zn": 1, "O–Zn": 3}}, "gap_at_Γ_eV": {"r²SCAN+rVV10": 1.27, "PBE0-D3(BJ)": 3.19}}, "atoms_about_M_in_the_products_Å": "Zn(M) 0.00 0.00 0.00; O 0.86 -0.41 -1.74; O -1.16 1.50 0.59; O(X) -0.34 -2.12 -0.02; O 1.85 1.13 0.20; Cl(Y) 0.47 -0.54 2.21; H(H) 0.06 -2.54 0.79; Zn 1.30 -2.30 -1.24; Zn 0.39 2.85 0.66; O -2.71 -0.83 1.10; Zn 2.17 1.04 2.13; In -2.39 -2.62 -0.16; O -2.33 -1.65 -2.13; O 0.98 -3.54 1.80; Zn 2.77 -2.50 1.96; O 0.99 -4.41 -0.91; O 0.42 0.50 4.82; O 2.02 -2.33 3.77; Ga -0.94 -0.76 4.81; Zn 0.33 -3.44 3.58; Ga 0.92 -5.03 0.82", "rates": {"25 °C": {"free_energy_of_reaction_eV": 1.27}, "400 °C": {"free_energy_of_reaction_eV": 1.87}, "900 °C": {"free_energy_of_reaction_eV": 2.66}}}, "doubts": ["Some of these results are doubtful; see the notes after them."], "notes_on_the_results": {"doubts": ["With the gas taken from the path's start, the film relaxes to a form 0.35 eV over its first, so energies over the bare film may be too high by as much."]}}, {"cell": 3, "atoms_M_and_X": [94, 38], "chosen_for": "being typical", "outcome": "Once put beside the bond, the molecule falls apart with no barrier. It was let go from a structure that the potential had relaxed with the molecule held together, which is no minimum, and which r²SCAN+rVV10 at 400 eV puts about 3.5 eV over the free gas. M and X stay bonded in the products.", "over_the_free_gas_and_the_bare_film_eV": {"products": {"r²SCAN+rVV10": 1.13, "r²SCAN": 1.52, "rev-vdW-DF2": 1.37, "PBE0-D3(BJ)": 1.07}}, "r²SCAN+rVV10": {"zero-point_energies_to_add_eV": {"products": 0.17}, "bare_film": {"M's_neighbours_Å": "O 1.94, O 1.95, O 2.04, O 2.09", "X's_neighbours_Å": "Zn 1.95, Zn 1.99, In 2.10, In 2.31", "angles_at_X_from_M_degrees": [93, 93, 127], "distances_Å": {"M–X": 1.95}, "Bader_charges": {"M": 1.31, "X": -1.27}, "gap_at_Γ_eV": {"r²SCAN+rVV10": 1.43, "PBE0-D3(BJ)": 3.34}}, "products": {"distances_Å": {"M–X": 2.02, "M–Y": 2.67, "Y–H": 2.66, "X–H": 0.98}, "Bader_charges": {"M": 1.31, "X": -1.28, "Y": -0.65, "H": 0.61}, "Y's_neighbours_Å": "Zn 2.20, Zn 2.67, Zn 2.68, In 2.78", "other_bonds_changed": {"made": {"In–O": 1, "In–Cl(Y)": 1, "Zn–Cl(Y)": 1}, "parted": {"In–O": 1, "O(X)–Zn": 1}}, "gap_at_Γ_eV": {"r²SCAN+rVV10": 1.47, "PBE0-D3(BJ)": 3.32}}, "atoms_about_M_in_the_products_Å": "Zn(M) 0.00 0.00 0.00; O 0.08 -1.91 -0.38; O(X) -1.80 0.21 -0.89; O 0.65 0.84 1.73; O 2.02 -0.07 -0.50; H(H) -1.42 0.42 -1.76; Cl(Y) -0.47 2.58 -0.51; O 0.47 0.17 -2.72; O -1.58 -1.21 2.10; Zn -0.25 -1.83 -2.35; In -3.05 1.79 0.18; In -3.30 -1.47 -1.34; Zn -0.72 2.73 -2.69; O -2.05 -1.34 -3.06; O -3.96 -0.18 0.38; O 2.37 3.21 -0.43; O -0.08 4.22 1.68; O -1.86 1.62 -3.84; Zn 1.14 4.61 0.15; Ga -3.32 0.46 -3.70; O -1.72 4.36 -2.46", "rates": {"25 °C": {"free_energy_of_reaction_eV": 1.75}, "400 °C": {"free_energy_of_reaction_eV": 2.35}, "900 °C": {"free_energy_of_reaction_eV": 3.13}}}}, {"cell": 3, "atoms_M_and_X": [96, 89], "chosen_for": "low products", "outcome": "Once put beside the bond, the molecule falls apart with no barrier. It was let go from a structure that the potential had relaxed with the molecule held together, which is no minimum, and which r²SCAN+rVV10 at 400 eV puts about 0.8 eV over the free gas. M and X stay bonded in the products.", "over_the_free_gas_and_the_bare_film_eV": {"products": {"r²SCAN+rVV10": -1.14, "r²SCAN": -0.73, "rev-vdW-DF2": -0.83, "PBE0-D3(BJ)": -1.13}}, "r²SCAN+rVV10": {"zero-point_energies_to_add_eV": {"products": 0.17}, "bare_film": {"M's_neighbours_Å": "O 1.97, O 1.97, O 1.98, O 2.11", "X's_neighbours_Å": "Zn 1.96, Zn 1.97, In 2.18, In 2.55", "angles_at_X_from_M_degrees": [84, 113, 166], "distances_Å": {"M–X": 1.97}, "Bader_charges": {"M": 1.29, "X": -1.28}, "gap_at_Γ_eV": {"r²SCAN+rVV10": 1.43, "PBE0-D3(BJ)": 3.34}}, "products": {"distances_Å": {"M–X": 2.11, "M–Y": 2.68, "Y–H": 2.91, "X–H": 1.0}, "Bader_charges": {"M": 1.3, "X": -1.31, "Y": -0.7, "H": 0.63}, "Y's_neighbours_Å": "Zn 2.47, Zn 2.68, In 3.08", "other_bonds_changed": {"made": {"Zn–Cl(Y)": 1}}, "gap_at_Γ_eV": {"r²SCAN+rVV10": 1.39, "PBE0-D3(BJ)": 3.3}}, "atoms_about_M_in_the_products_Å": "Zn(M) 0.00 0.00 0.00; O -0.55 -0.07 1.89; O 0.78 1.80 0.31; O 0.85 -1.72 -0.60; O(X) -1.79 -0.54 -0.99; H(H) -1.93 0.31 -1.48; Cl(Y) 0.76 1.01 -2.36; O 2.57 -0.17 0.82; Zn -0.57 -1.87 -1.98; Ga 2.53 1.40 -0.10; O -3.16 1.35 1.01; O -2.42 1.96 -1.97; In -3.78 -0.59 0.28; Ga -2.90 2.65 -0.32; O -0.29 -1.26 -3.76; Zn -0.90 2.71 -3.01; O -4.61 -0.17 -1.64; In -3.70 -1.89 -2.65; O -3.08 -0.40 -4.13; In -4.04 1.24 -3.15; O 2.63 1.14 -4.58", "rates": {"25 °C": {"free_energy_of_reaction_eV": -0.52}, "400 °C": {"free_energy_of_reaction_eV": 0.08}, "900 °C": {"free_energy_of_reaction_eV": 0.87}}}}, {"cell": 3, "atoms_M_and_X": [99, 84], "chosen_for": "a low top", "outcome": "Once put beside the bond, the molecule falls apart with no barrier. It was let go from a structure that the potential had relaxed with the molecule held together, which is no minimum, and which r²SCAN+rVV10 at 400 eV puts about 0.6 eV over the free gas. The products' lowest form is 0.08 eV under the path's own end. M and X stay bonded in the products.", "over_the_free_gas_and_the_bare_film_eV": {"products": {"r²SCAN+rVV10": -0.53, "r²SCAN": -0.12, "rev-vdW-DF2": -0.14, "PBE0-D3(BJ)": -0.52}}, "r²SCAN+rVV10": {"zero-point_energies_to_add_eV": {"products": 0.12}, "bare_film": {"M's_neighbours_Å": "O 1.92, O 1.97, O 1.98, O 2.05", "X's_neighbours_Å": "Ga 1.84, Ga 1.87, Zn 1.92", "angles_at_X_from_M_degrees": [122, 123], "distances_Å": {"M–X": 1.92}, "Bader_charges": {"M": 1.31, "X": -1.29}, "gap_at_Γ_eV": {"r²SCAN+rVV10": 1.43, "PBE0-D3(BJ)": 3.34}}, "products": {"distances_Å": {"M–X": 2.24, "M–Y": 2.27, "Y–H": 2.88, "X–H": 1.06}, "Bader_charges": {"M": 1.29, "X": -1.32, "Y": -0.67, "H": 0.64}, "Y's_neighbours_Å": "Zn 2.27, Ga 2.71", "other_bonds_changed": {"made": {"Ga–O": 1, "O–Zn(M)": 1}, "parted": {"O–Zn(M)": 1}}, "gap_at_Γ_eV": {"r²SCAN+rVV10": 1.49, "PBE0-D3(BJ)": 3.38}}, "atoms_about_M_in_the_products_Å": "Zn(M) 0.00 0.00 0.00; O -0.17 -1.12 -1.65; O 1.83 0.56 -0.65; O -1.28 1.52 -0.65; H(H) -0.75 -1.82 1.04; O(X) -1.61 -1.20 0.99; Cl(Y) 0.37 0.59 2.16; O 0.35 -2.61 1.12; Zn 1.43 0.00 -2.51; In -1.69 0.20 -2.43; Ga -3.00 -1.81 -0.10; Ga -1.90 -0.71 2.86; O -3.05 0.69 2.12; Ga -0.65 -3.87 0.04; Ga 0.73 -2.76 2.94; O -0.43 -1.65 3.88; O -2.40 -3.54 -0.42; O -4.53 -1.78 0.87", "rates": {"25 °C": {"free_energy_of_reaction_eV": 0.04}, "400 °C": {"free_energy_of_reaction_eV": 0.64}, "900 °C": {"free_energy_of_reaction_eV": 1.42}}}, "doubts": ["It isn't known whether the film goes back to what it was once the gas is taken away."]}, {"cell": 3, "atoms_M_and_X": [99, 87], "chosen_for": "a low top", "outcome": "With the bond already open, the molecule falls apart. It was let go from a structure that the potential had relaxed with the molecule held together, which is no minimum, and which r²SCAN+rVV10 at 400 eV puts about 0.7 eV over the free gas. ", "over_the_free_gas_and_the_bare_film_eV": {"products": {"r²SCAN+rVV10": -0.41, "r²SCAN": 0.01, "rev-vdW-DF2": -0.14, "PBE0-D3(BJ)": -0.35}}, "r²SCAN+rVV10": {"zero-point_energies_to_add_eV": {"products": 0.16}, "bare_film": {"M's_neighbours_Å": "O 1.92, O 1.97, O 1.98, O 2.05", "X's_neighbours_Å": "Ga 1.86, Ga 1.95, Zn 2.05, Zn 2.05", "angles_at_X_from_M_degrees": [99, 113, 126], "distances_Å": {"M–X": 2.05}, "Bader_charges": {"M": 1.31, "X": -1.29}, "gap_at_Γ_eV": {"r²SCAN+rVV10": 1.43, "PBE0-D3(BJ)": 3.34}}, "products": {"distances_Å": {"M–X": 2.99, "M–Y": 2.25, "Y–H": 2.12, "X–H": 0.98}, "Bader_charges": {"M": 1.27, "X": -1.31, "Y": -0.65, "H": 0.61}, "Y's_neighbours_Å": "Zn 2.25, Ga 2.77", "other_bonds_changed": {"made": {"Ga–O": 1, "O–Zn(M)": 1}}, "gap_at_Γ_eV": {"r²SCAN+rVV10": 1.42, "PBE0-D3(BJ)": 3.29}}, "atoms_about_M_in_the_products_Å": "Zn(M) 0.00 0.00 0.00; O -0.08 -1.03 -1.67; O -1.18 1.58 -0.60; O 1.94 0.60 -0.59; O -1.31 -1.49 0.96; Cl(Y) 0.70 0.50 2.08; H(H) 1.03 -1.48 1.37; Zn 1.53 0.10 -2.46; In -1.61 0.29 -2.40; O(X) 0.98 -2.46 1.39; Ga -1.67 -0.76 2.76; Ga -0.62 -3.33 0.30; Ga 3.42 -0.30 0.06; O 0.69 -3.75 -0.97; Zn 2.28 -3.50 0.22; O -1.35 0.66 3.99; O -0.25 -1.61 3.97; Ga 1.02 -2.74 3.25; O -0.43 -4.84 1.33; O 2.84 -2.58 3.41; O 2.58 -4.97 1.41", "rates": {"25 °C": {"free_energy_of_reaction_eV": 0.19}, "400 °C": {"free_energy_of_reaction_eV": 0.78}, "900 °C": {"free_energy_of_reaction_eV": 1.54}}}}], "run_times": ["r²SCAN+rVV10 relaxation of the film alone, in VASP, 3 runs (105 atoms): 842 to 3,823 s each on 16 vCPUs (AMD EPYC).", "a search for the reaction's paths with the learned potential PET-MAD and D3(BJ), 3 runs (107 atoms): 4,775 to 8,191 s each on 8 vCPUs (AMD EPYC).", "r²SCAN+rVV10 search for the saddle and its two sides, in VASP, with the learned potential PET-MAD choosing the steps, 6 runs (107 atoms): 1,860 to 4,589 s each on 16 vCPUs (AMD EPYC, Intel Xeon).", "r²SCAN+rVV10 relaxation of the products, in VASP, with the learned potential PET-MAD choosing the steps, 6 runs (107 atoms): 939 to 2,094 s each on 16 vCPUs (AMD EPYC, Intel Xeon).", "single points in r²SCAN+rVV10, then rev-vdW-DF2, then r²SCAN, then PBE0-D3(BJ), in VASP, 10 runs (2 to 107 atoms): 176 to 17,271 s each on 16 vCPUs (AMD EPYC, Intel Xeon).", "r²SCAN+rVV10 vibrations of the reacting atoms, by finite differences, in VASP, 12 runs (105 to 107 atoms): 2,424 to 4,818 s each on 16 vCPUs (AMD EPYC, Intel Xeon).", "r²SCAN+rVV10 single points with no spin, opposed spins and as a triplet, in VASP, 6 runs (107 atoms): 1,909 to 5,142 s each on 16 vCPUs (AMD EPYC).", "r²SCAN+rVV10 relaxation of the film once the gas is taken out, in VASP, with the learned potential PET-MAD choosing the steps, 6 runs (105 atoms): 1,367 to 6,193 s each on 16 vCPUs (AMD EPYC, Intel Xeon).", "r²SCAN+rVV10 relaxation and vibrations of the free gas, in VASP (2 atoms): 303 s on 16 vCPUs (Intel Xeon)."]}